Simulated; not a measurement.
{"formula": "ZrTe5", "space_group": "Cmcm", "property": "one free layer's structure and bands, and the energy to peel it off the crystal", "method": {"name": "r²SCAN+rVV10", "program": "dft", "known_error": "In our tests its exfoliation energies lay within the wide scatter of measurements for three crystals and 35% under the one measurement for a fourth, and of gapless layers only graphene has been compared, whose work function it put 0.3 eV too low."}, "notes": ["The layer's values leave out spin–orbit coupling.", "The shortest contact between the crystal's layers is Te–Te.", "The layer was relaxed with about 14 Å of vacuum between its images, keeping its symmetry, and wasn't tested for distortions or unstable vibrations. Its cell is converged to about 0.3% by its stress, with any steps made between relaxations in fixed cells.", "The space group and the ground state are the bulk crystal's, as are the sizes of the errors in the later notes, though their warnings about the method hold for the layer too."], "caution": "The crystal's structure or ground state is in some doubt; see the notes after the results.", "structure": {"free_layer": {"layer_group_in_its_standard_setting": "pmmn", "cell": {"a": 4.024, "b": 13.738, "gamma": 90.0}, "columns": ["element", "x", "y", "height_Å"], "atoms": [["Zr", 0.75, 0.25, -0.992], ["Zr", 0.25, 0.75, 0.992], ["Te", 0.25, 0.1501, -2.679], ["Te", 0.25, 0.3499, -2.679], ["Te", 0.75, 0.75, -1.229], ["Te", 0.25, 0.5652, -0.571], ["Te", 0.25, 0.9348, -0.571], ["Te", 0.75, 0.0652, 0.571], ["Te", 0.75, 0.4348, 0.571], ["Te", 0.25, 0.25, 1.229], ["Te", 0.75, 0.6501, 2.679], ["Te", 0.75, 0.8499, 2.679]], "relaxed_in": "r²SCAN+rVV10"}, "bulk_crystal": {"cell": {"a": 4.022, "b": 14.792, "c": 13.675}, "sites": [["Zr", "4c", 0, 0.1821, 0.25], ["Te", "4c", 0, 0.8324, 0.25], ["Te", "8f", 0, 0.2888, 0.0656], ["Te", "8f", 0, 0.4319, 0.6493]], "relaxed_in": "r²SCAN+rVV10", "starting_structure": "a calculated one from the Materials Project"}}, "values": {"exfoliation_energy_meV_per_Å2": 16.5, "exfoliation_energy_meV_per_atom": 76, "layer_band_gap_eV": 0.0, "layer_work_function_eV": 4.48, "layer_magnetic_order": "none", "layer_thickness_between_outermost_nuclei_Å": 5.36, "layer_strain_when_freed_percent": {"least": 0.1, "greatest": 0.5}, "layer_spacing_in_the_crystal_Å": 7.4, "shortest_contact_between_layers_Å": 4.25}, "ground_state": {"method": "r²SCAN+rVV10", "program": "dft", "energy_above_hull_meV_per_atom": 0, "magnetic_order": "none"}, "notes_on_the_results": {"notes": ["The layer's bands touch or nearly do, so in this method any gap is under 0.05 eV.", "The remaining notes are on the crystal's structure and ground state.", "The ground state's bands, in r²SCAN+rVV10, touch or overlap only slightly, and that functional can close a real gap."]}, "run_times": {"this_property": ["r²SCAN+rVV10 single point, 9 runs (12 atoms): from 31 s (504 k-points) to 2.5 min (56 k-points, spin-polarised, cell with vacuum) on 16 vCPUs (AMD EPYC), summing to 11 min.", "r²SCAN+rVV10 single point (12 atoms, 24 k-points, cell with vacuum): 52 s on 4 vCPUs (AMD EPYC).", "r²SCAN+rVV10 relaxation in a fixed cell, 4 runs (12 atoms, 56 k-points, cell with vacuum, 3 steps): 46 s to 2.1 min each on 16 vCPUs (AMD EPYC), summing to 4.8 min.", "r²SCAN+rVV10 single point with band energies, 8 runs (12 atoms, 24 k-points, cell with vacuum): from 19 s (bands at 43 k-points) to 53 s (bands at 46 k-points) on 16 vCPUs, summing to 5.3 min.", "Together these used 5.6 vCPU-hours."]}}